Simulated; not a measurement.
{"formula": "Ga2TeS4", "space_group": "I4/m", "property": "core-level binding energy in X-ray photoemission", "of": {"line": "Ga 2p3/2"}, "method": {"name": "HSE06 without the valence electrons' spin–orbit coupling, with a core electron taken out of one atom in a supercell of 28 atoms, and the valence electrons relaxed (ΔSCF)", "program": "dft", "known_error": "In our tests without moments, this calculation in HSE06 put 15 measured lines of elements past Ti too low by 0.4 to 2.8 eV, so only differences between one element's crystals should be set against measurements."}, "notes": ["The hole leaves the supercell charged. The DFT code adds 0.33 eV for its periodic images, with the electrons' permittivity of 5.8 to 8.0 that it gives in r²SCAN.", "Counted from the valence band's top, an energy tells as much of that top as of the atom's charge, and a spectrum that is counted from the Fermi level would lie higher.", "The energies are the calculation's own, with no measured line to set their scale. In the supercell, the DFT code's search for a lower state of the electrons was off. Satellites, vibrations and surfaces are left out.", "The remaining notes are on the crystal's structure and ground state.", "The gap in r²SCAN+rVV10 is typically 20 to 30% too narrow, by our tests."], "values": {"binding_energy_from_the_valence_band_top_eV": 1113.79, "counted_from": "the valence band's top"}, "structure": {"cell": {"a": 7.246, "c": 6.138}, "sites": [["Ga", "4d", 0, 0.5, 0.25], ["Te", "2a", 0, 0, 0], ["S", "8h", 0.1662, 0.333, 0]], "relaxed_in": "r²SCAN+rVV10", "starting_structure": "a calculated one from the Alexandria database"}, "ground_state": {"method": "r²SCAN+rVV10", "program": "dft", "energy_above_hull_meV_per_atom": 8, "magnetic_order": "none"}, "notes_on_the_results": {"notes": ["The same calculation in plain r²SCAN gives 1119.55 eV. Part of that difference is the core's own, and alike in all of the element's crystals."]}, "run_times": {"this_property": ["HSE06 single point (7 atoms, 32 k-points): 7 s on 16 vCPUs (AMD EPYC).", "r²SCAN DFPT permittivity and Born charges with their ground state (7 atoms, 108 k-points, further k-points of its own for the field's response): 9 s on 16 vCPUs (AMD EPYC).", "pydefect, image-charge correction: 2 s on 4 vCPUs (AMD EPYC).", "HSE06 ΔSCF core-level binding energy from a ground state and a spin-polarised core-hole run (28 atoms, 2×2×2 k-mesh): 5.3 min on 16 vCPUs (Intel Xeon).", "r²SCAN+rVV10 single point (7 atoms, 32 k-points): 9 s on 4 vCPUs (Intel Xeon).", "r²SCAN single point (7 atoms, 32 k-points): 5 s on 4 vCPUs (Intel Xeon).", "r²SCAN ΔSCF core-level binding energy from a ground state and a spin-polarised core-hole run (28 atoms, 2×2×2 k-mesh): 18 s on 16 vCPUs (Intel Xeon).", "Together these used 96 vCPU-minutes."]}}